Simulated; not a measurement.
{"material": "amorphous Sb₅₈Se₄₂", "nominal_atomic_percent": {"Sb": 58.0, "Se": 42.0}, "how_its_cells_were_made": "A learned potential (a NEP) cooled 6 melts of about 100 atoms (starting temperature 1200 K) at 0.7 to 2.1 K/ps, under 0.3 GPa, and another, PET-MAD, annealed them. VASP, in r²SCAN+rVV10 without spin, then relaxed each glass's atoms and volume at 0 K. The melts were cooled under a load, which was chosen to bring six trial glasses near their measured densities. So fast a quench leaves more disorder than a real glass has, and the composition may really crystallise or unmix.", "cell": "Number 3 of 6. One cell's values scatter about the glass's.", "atoms_in_the_cell": {"Sb": 58, "Se": 42}, "structure": {"method": "A learned potential's quench, last relaxed in r²SCAN+rVV10 by our DFT code.", "cubic_cell_side_angstrom": 14.475, "positions_angstrom": {"Sb": [[7.06, 9.98, 10.39], [8.76, 9.56, 2.26], [11.5, 8.15, 8.24], [8.43, 3.09, 9.36], [12.3, 12.12, 9.9], [8.01, 1.86, 13.58], [4.57, 4.56, 12.57], [0.68, 11.33, 2.4], [3.53, 2.47, 5.17], [8.29, 6.22, 0.11], [1.17, 1.82, 13.06], [1.12, 5.25, 12.6], [14.15, 8.75, 11.56], [9.62, 0.91, 3.46], [8.49, 13.88, 10.23], [0.45, 7.38, 0.25], [4.29, 2.55, 8.17], [11.73, 13.17, 7.16], [0.51, 13.04, 0.02], [13.82, 9.83, 8.87], [5.53, 11.9, 1.79], [0.71, 2.6, 9.71], [0.04, 14.09, 7.66], [13.22, 9.48, 1.39], [13.61, 7.26, 4.54], [4.46, 1.64, 0.82], [2.32, 5.79, 2.15], [0.63, 4.85, 4.32], [10.82, 12.9, 0.72], [13.01, 5.93, 7.09], [7.32, 8.66, 6.73], [4.62, 13.37, 10.55], [5.22, 6.56, 5.21], [11.64, 1.74, 11.12], [5.55, 0.5, 4.51], [10.54, 4.48, 6.2], [10.98, 5.67, 3.61], [7.57, 2.58, 4.63], [11.76, 2.01, 5.21], [6.19, 10.36, 4.14], [12.77, 4.91, 12.82], [5.8, 6.57, 9.14], [11.62, 7.44, 11.37], [10.09, 9.53, 12.7], [10.06, 2.63, 1.18], [3.82, 13.14, 6.69], [9.02, 11.09, 6.98], [12.88, 3.5, 2.92], [5.54, 8.89, 13.86], [2.29, 11.56, 10.82], [11.0, 9.49, 5.65], [13.11, 12.96, 3.7], [1.35, 8.95, 5.29], [1.41, 1.41, 3.31], [3.88, 9.57, 7.96], [4.79, 4.34, 3.41], [3.36, 10.08, 0.97], [12.75, 11.23, 13.63]], "Se": [[7.71, 11.06, 0.43], [1.59, 3.08, 0.78], [3.82, 1.29, 12.81], [6.48, 11.97, 11.95], [8.29, 7.27, 8.7], [3.69, 9.38, 10.63], [6.74, 1.4, 10.45], [7.91, 8.06, 12.11], [0.93, 13.8, 4.95], [2.01, 11.5, 7.89], [6.21, 4.09, 0.04], [5.84, 4.89, 7.16], [9.72, 14.34, 12.54], [14.1, 14.02, 10.42], [7.85, 7.01, 4.77], [12.96, 5.8, 0.85], [6.98, 1.03, 6.66], [3.01, 14.2, 2.07], [6.67, 4.96, 10.95], [7.7, 12.25, 5.01], [5.71, 12.38, 8.36], [9.82, 3.67, 11.5], [3.84, 6.97, 13.26], [2.94, 8.09, 3.35], [0.9, 6.71, 10.48], [10.75, 11.38, 2.9], [12.75, 0.08, 1.43], [14.36, 2.16, 7.23], [6.63, 0.13, 0.56], [10.02, 1.0, 8.64], [6.5, 7.59, 1.48], [10.27, 8.01, 0.82], [13.02, 11.14, 5.94], [3.86, 10.96, 5.07], [2.29, 7.57, 7.27], [2.54, 4.32, 8.98], [2.82, 11.91, 13.53], [9.59, 10.68, 10.26], [12.7, 2.37, 13.54], [2.86, 0.44, 8.78], [8.75, 4.68, 2.35], [12.93, 3.93, 10.0]]}}, "density": {"method": "The volume that VASP's r²SCAN+rVV10 gave after the learned potential's quench.", "known_error": "It was about 4% under the measured density in 32 chalcogenide glasses and films.", "g_per_cm3": 5.68}, "thermal_conductivity": {"method": "Calculated by the harmonic theory of Allen and Feldman, in r²SCAN+rVV10 without spin, by our plane-wave PAW DFT code. That relaxed the cell's atoms again at its volume, to 0.003 eV/Å, and found its force constants by perturbation theory, at 300 eV and Γ. They were interpolated to 4×4×4 wavevectors. The long-ranged forces of the Born charges are left out in this cell, where the filled and empty levels at that k-point, which may be a defect's, lie within 0.5 eV, and the levels there are smeared by 0.05 eV. A mode's diffusivity sums its couplings to the others by the heat flux, and we gave that sum's delta function a Gaussian's standard deviation of 0.32 meV, which is four spacings of the lower half of the modes. The modes have Bose–Einstein statistics, and the structure is frozen at every temperature. Anharmonicity, the long free paths of sound waves, any electrons' heat and a film's interfaces are left out.", "known_error": "It usually reads low, and it failed its check on changes. For about 35 chalcogenide glasses and films at room temperature, it gave a median of about 0.75 of the measured value, and 0.6 to 1.15 for eight in ten. Most bulk selenides read about 0.7, as did Ge₂Sb₂Te₅, the best-measured film, while one laboratory's films and two Te-rich glasses mostly read high. It followed the changes among bulk Ge–Ga–Se glasses, but among like tellurides it did worse than assuming none. Other temperatures are unchecked, and many such glasses soften or crystallise below 600 K.", "at_300_k_w_per_m_k": 0.181, "along_x_y_and_z_at_300_k_w_per_m_k": [0.189, 0.179, 0.176], "by_temperature_w_per_m_k": {"100 K": 0.166, "150 K": 0.175, "200 K": 0.179, "250 K": 0.18, "300 K": 0.181, "400 K": 0.182, "500 K": 0.183, "600 K": 0.183}}, "notes_on_the_results": {"remarks": ["1 of the 6 melts showed Bragg peaks at first, and ended amorphous only when cooled again, faster."]}, "run_times": ["r²SCAN+rVV10 relaxation, perturbation theory and Allen–Feldman sums in our DFT code (100 atoms): 1,095 s on 16 vCPUs (AMD EPYC)."]}